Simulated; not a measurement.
{"formula": "Ce3S4", "space_group": "I-43d", "property": "a calculation that gave no result", "of": {"calculation": "a slab", "settings": {"faces": 3, "most_electrons": 2100, "hybrid_electrons": 1200, "states": true, "thickness": 12, "hybrid": false}, "face": "(1 0 0)", "cut": "1 of 3"}, "method": {"name": "a slab, for the crystal as relaxed in r²SCAN", "program": "dft"}, "notes": ["The remaining notes are on the crystal's structure and ground state.", "r²SCAN leaves the 4f electron of trivalent Ce at the Fermi level, which can make an insulator a metal. A partly filled 4f shell has several states in r²SCAN, and a calculation can end in one that is up to 0.1 eV per atom above the lowest.", "r²SCAN can give a metal moments that are too large, or that the real one lacks, and can choose the wrong order."], "caution": "Some of these results are doubtful; see the notes after them.", "structure": {"cell": {"a": 8.681}, "sites": [["Ce", "12a", 0.375, 0, 0.25], ["S", "16c", 0.074, 0.074, 0.074]], "relaxed_in": "r²SCAN", "starting_structure": "a calculated one from the Materials Project"}, "ground_state": {"method": "r²SCAN", "program": "dft", "energy_above_hull_meV_per_atom": 1, "magnetic_order": "ferromagnetic", "kind_of_order_is_decided_in_this_method": false}, "notes_on_the_results": {"notes": ["Those differ slightly, which adds to the error of any difference between the runs, and can by itself fail a check.", "The slab of (1 0 0) gave no values. A run needed more time or memory than it was given.", "The remaining notes are on the crystal's structure and ground state.", "The magnetic order is undecided, since an order that lay near or below parallel spins in rougher runs has no final run on this structure.", "A distortion to a lower symmetry shifts atoms by up to 0.02 Å, which is averaged out in the structure that is given."]}, "run_times": {"this_calculation": ["The learned potential PET-OMat, first guess at the structure, which DFT may not use (28 atoms): 12 s on 4 vCPUs (Intel Xeon).", "The learned potential PET-OMat, screening and relaxations of candidate slabs, 4 runs: from 52 s (at most 96 atoms, 1 face) to 99 s (at most 96 atoms, 7 faces) on 16 vCPUs, summing to 4.8 min.", "r²SCAN relaxation in a fixed cell, with its SCF unconverged, 8 runs (spin-polarised, cell with vacuum): from 22 min (28 atoms, 25 k-points) to 5.8 h (84 atoms, 9 k-points) on 16 vCPUs (AMD EPYC), summing to 31 h.", "r²SCAN relaxation in a fixed cell, unfinished (56 atoms, 15 k-points, spin-polarised, cell with vacuum): 5.0 h on 32 vCPUs (AMD EPYC).", "r²SCAN relaxation in a fixed cell, 3 runs (spin-polarised, cell with vacuum): from 6.7 min (28 atoms, 25 k-points, 7 steps) to 17 min (56 atoms, 15 k-points, 6 steps) on 16 vCPUs (AMD EPYC), summing to 38 min.", "r²SCAN single point, 3 runs (spin-polarised, cell with vacuum): from 6.8 min (28 atoms, 64 k-points) to 33 min (56 atoms, 40 k-points) on 16 vCPUs (AMD EPYC), summing to 58 min.", "r²SCAN single point, with its SCF unconverged, 3 runs (28 atoms, spin-polarised): from 41 min (384 k-points) to 84 min (400 k-points) on 16 vCPUs (AMD EPYC), summing to 3.4 h.", "r²SCAN single point, with its SCF unconverged, 2 runs (56 atoms, 192 k-points, spin-polarised): 2.3 to 4.3 h each on 32 vCPUs (AMD EPYC).", "r²SCAN single point, 3 runs (28 atoms, spin-polarised): from 68 min (384 k-points) to 4.7 h (400 k-points) on 32 vCPUs (Intel Xeon), summing to 7.4 h.", "r²SCAN single point, out of memory (56 atoms, 192 k-points, spin-polarised): 3 s on 32 vCPUs (AMD EPYC).", "r²SCAN relaxation in a fixed cell (28 atoms, 25 k-points, spin-polarised, cell with vacuum, 6 steps): 67 min on 32 vCPUs (AMD EPYC).", "r²SCAN relaxation in a fixed cell, out of memory, 3 runs (84 atoms, 9 k-points, spin-polarised, cell with vacuum): 3 to 4 s each on 32 vCPUs (AMD EPYC), summing to 10 s.", "Together these used 1227 vCPU-hours."]}}